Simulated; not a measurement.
{"material": "LaAl₀.₇₅In₀.₂₅O₃/Sr₀.₅Ca₀.₅Hf₀.₅Ti₀.₅O₃ on GdScO₃(001)", "family": "junctions of perovskite oxides", "design": {"substrate": "GdScO3", "face": "001", "first": "LaAl0.75In0.25O3", "second": "Sr0.5Ca0.5Hf0.5Ti0.5O3"}, "junction": "LaAl₀.₇₅In₀.₂₅O₃/Sr₀.₅Ca₀.₅Hf₀.₅Ti₀.₅O₃ on GdScO₃(001)", "structure": "perovskite", "substrate": "GdScO₃", "face": "(001)", "method": {"program": "dft", "version": "0.2.0 for most permittivities and relaxations of superlattices", "settings": "PAW at 520 eV. Each layer is relaxed in r²SCAN as a strained bulk crystal. Its band edges are those of a dielectric-dependent hybrid, which is PBE0 with its share of exact exchange set once to the inverse of the layer's electronic permittivity in r²SCAN. r²SCAN adds the shifts from a finer k-mesh and from spin–orbit coupling. The potentials at the atoms of an r²SCAN superlattice line up the two layers, whose middles are held while the interfaces relax, and the barriers are the mean of its two interfaces'."}, "check_against_measurements": {"summary": "The barrier for holes was compared with five measured junctions (Schafranek et al., 2011; Treske et al., 2015; Baniecki et al., 2017; Kim et al., 2019; Hoffmann et al., 2026), which are too few for a verdict. Two of the five are photoemission values that their authors think 0.3 and 0.4 eV too small, and two more junctions were left out since laboratories disagree. Its mean error was 0.58 eV in a value, more than the measured values' mean size of 0.34 eV, and 0.43 eV in a change between two junctions, which beats predicting no change (0.73 eV) only through one of the five. Two barriers calculated as 1.1 eV were measured as 0.16 and 0.30 eV, and one calculated as −0.54 eV as 0.15 eV. HSE06, which hadn't been chosen beforehand, did better on the same five, with 0.37 eV in a value and 0.16 eV in a change. The barrier for electrons did worse than predicting no change, with a mean error of 1.2 eV on six junctions, whose values were derived from valence offsets and gaps, or from tunnelling fits that their authors call underestimates (Kim et al., 2017 and 2019; Cho et al., 2021). Alloys and the gaps are unchecked.", "properties": {"barrier for holes": {"bar": "missed, with too few cases, an error in a change of 0.43 eV, against a bar of 0.35 and 0.73 for predicting no change, and an error in a value of 0.58 eV, against a bar of 0.17", "least_change_taken_as_resolved": "0.75 eV"}}, "failed": {"barrier for electrons": "an error in a change of 0.83 eV, against a bar of 0.13 and 0.27 for predicting no change"}}, "warnings": "An alloy is one small ordered cell, the interfaces are undoped, and the atoms don't vibrate. Whether a layer could be grown, or would relax its strain, separate or take another structure, is untested. Each bulk layer keeps a centre of inversion, so a ferroelectric is calculated unpolarised. The superlattice's free planes can polarise. In five junctions with a titanate, barring their moves in the plane changed the r²SCAN line-up by up to 0.05 eV. Relaxed in the DFT code's r²SCAN, eleven alloys' lattice constants lay from 0.1% below to 0.8% above the interpolated ones, so an alloy's strains can be out by that much. Two B cations in equal amounts are in rock-salt order, whose gap may be far from a random alloy's. The layers share an AO plane at one interface and a BO₂ plane at the other, and the barriers are the mean of the two. Those planes leave no charge even where the cations' valences differ, so any electron gas is left out.", "definitions": "The barrier for electrons is the second layer's conduction edge less the first's, and that for holes is the first's valence edge less the second's. Of the four methods, the last is the result, and the only one that the check against measurements speaks of. The substrate only sets the lattice in the plane. Strain is positive under tension, against a lattice that in an alloy is interpolated linearly between calculated ones.", "barriers_from_the_first_layer_into_the_second_eV": {"r²SCAN": {"electrons": -1.687, "holes": 0.401}, "HSE06": {"electrons": -1.58, "holes": 0.348}, "dielectric-dependent hybrid": {"electrons": -1.659, "holes": 0.248}, "that hybrid with spin–orbit coupling": {"electrons": -1.673, "holes": 0.252}}, "calculated_alignment": "staggered (type II)", "layers": [{"material": "LaAl₀.₇₅In₀.₂₅O₃", "is_an_ordered_model_of_an_alloy": true, "strains_along_the_cell_vectors_in_the_plane_percent": [2.17, 2.17], "principal_strains_in_the_plane_percent": [2.17, 2.17], "strain_along_the_growth_percent": -1.16, "mean_bonds_A": {"In–O": 2.128, "Al–O": 1.945}, "mean_B_O_B_angles_degrees": {"in the plane": 160.4, "across the plane": 159.0}, "electronic_permittivity_r2scan": 4.38, "share_of_exact_exchange": 0.228, "orbitals_of_the_edges_r2scan": {"valence": {"O 2p": 0.936, "La 5p": 0.011, "La 5d": 0.04, "La 4f": 0.01}, "conduction": {"O 2s": 0.031, "O 2p": 0.054, "La 5d": 0.583, "La 4f": 0.327}}, "gap_eV": {"r²SCAN": 4.596, "HSE06": 5.691, "dielectric-dependent hybrid": 6.241, "that hybrid with spin–orbit coupling": 6.245}, "structure_before_relaxing_A": {"symbols": ["O", "O", "O", "O", "O", "O", "O", "O", "O", "O", "O", "O", "In", "Al", "Al", "Al", "La", "La", "La", "La"], "cell": [[5.601, 0.0, 0.0], [0.0, 5.601, 0.0], [0.0, 0.0, 7.652756]], "positions": [[1.260225, 1.540275, -0.191337], [4.060725, 1.260225, 0.191337], [1.540275, 4.340775, -0.191337], [4.340775, 4.060725, 0.191337], [0.280024, 0.0, 1.913189], [2.520476, 2.8005, 1.913189], [1.260225, 1.540275, 4.017714], [4.060725, 1.260225, 3.635041], [1.540275, 4.340775, 4.017714], [4.340775, 4.060725, 3.635041], [-0.280024, 0.0, 5.739567], [3.080524, 2.8005, 5.739567], [0.0, 0.0, 0.0], [2.8005, 2.8005, 0.0], [0.0, 0.0, 3.826378], [2.8005, 2.8005, 3.826378], [2.8005, 0.0, 1.913189], [0.0, 2.8005, 1.913189], [2.8005, 0.0, 5.739567], [0.0, 2.8005, 5.739567]]}, "structure_after_relaxing_A": {"symbols": ["O", "O", "O", "O", "O", "O", "O", "O", "O", "O", "O", "O", "In", "Al", "Al", "Al", "La", "La", "La", "La"], "cell": [[5.601, 0.0, 0.0], [0.0, 5.601, 0.0], [0.021986, -0.054654, 7.661772]], "positions": [[1.246431, 1.696747, 7.423086], [3.843578, 1.214253, 0.232357], [1.779408, 4.332093, 7.429415], [4.376555, 3.849598, 0.238686], [0.365977, -0.006913, 2.051647], [2.464525, 2.844565, 1.951436], [1.433978, 1.36647, 4.05888], [4.225492, 1.396378, 3.583793], [1.397494, 4.149968, 4.077979], [4.189009, 4.179876, 3.602892], [5.257009, -0.047742, 5.610125], [3.158461, 2.70178, 5.710336], [0.0, -0.0, -0.0], [2.8005, 2.8005, -0.0], [0.010993, -0.027327, 3.830886], [2.811493, 2.773173, 3.830886], [2.809918, -0.109533, 1.974898], [0.01936, 2.726732, 1.980627], [2.813069, 0.054878, 5.686874], [0.002626, 2.819613, 5.681146]]}}, {"material": "Sr₀.₅Ca₀.₅Hf₀.₅Ti₀.₅O₃", "is_an_ordered_model_of_an_alloy": true, "strains_along_the_cell_vectors_in_the_plane_percent": [0.27, 0.27], "principal_strains_in_the_plane_percent": [0.27, 0.27], "strain_along_the_growth_percent": 0.15, "mean_bonds_A": {"Hf–O": 2.074, "Ti–O": 1.971}, "mean_B_O_B_angles_degrees": {"in the plane": 156.6, "across the plane": 156.5}, "electronic_permittivity_r2scan": 4.76, "share_of_exact_exchange": 0.21, "orbitals_of_the_edges_r2scan": {"valence": {"O 2p": 0.99}, "conduction": {"O 2p": 0.038, "Hf 5d": 0.217, "Ti 3d": 0.743}}, "gap_eV": {"r²SCAN": 3.31, "HSE06": 4.459, "dielectric-dependent hybrid": 4.831, "that hybrid with spin–orbit coupling": 4.823}, "structure_before_relaxing_A": {"symbols": ["O", "O", "O", "O", "O", "O", "O", "O", "O", "O", "O", "O", "Hf", "Ti", "Ti", "Hf", "Sr", "Ca", "Sr", "Ca"], "cell": [[5.601, 0.0, 0.0], [0.0, 5.601, 0.0], [0.0, 0.0, 7.887299]], "positions": [[1.260225, 1.540275, -0.197177], [4.060725, 1.260225, 0.197177], [1.540275, 4.340775, -0.197177], [4.340775, 4.060725, 0.197177], [0.280057, 0.0, 1.971825], [2.520443, 2.8005, 1.971825], [1.260225, 1.540275, 4.140827], [4.060725, 1.260225, 3.746472], [1.540275, 4.340775, 4.140827], [4.340775, 4.060725, 3.746472], [-0.280057, 0.0, 5.915474], [3.080557, 2.8005, 5.915474], [0.0, 0.0, 0.0], [2.8005, 2.8005, 0.0], [0.0, 0.0, 3.94365], [2.8005, 2.8005, 3.94365], [2.8005, 0.0, 1.971825], [0.0, 2.8005, 1.971825], [2.8005, 0.0, 5.915474], [0.0, 2.8005, 5.915474]]}, "structure_after_relaxing_A": {"symbols": ["O", "O", "O", "O", "O", "O", "O", "O", "O", "O", "O", "O", "Hf", "Ti", "Ti", "Hf", "Sr", "Ca", "Sr", "Ca"], "cell": [[5.601, 0.0, 0.0], [0.0, 5.601, 0.0], [-0.009682, 0.013776, 7.911728]], "positions": [[1.209788, 1.667271, 7.54617], [3.957266, 1.235081, 0.182813], [1.634052, 4.379695, 7.728916], [4.38153, 3.947504, 0.365559], [0.323821, 0.231432, 2.031285], [2.37692, 2.751328, 1.925329], [1.134306, 1.598302, 4.316722], [4.033096, 1.165273, 3.778442], [1.558222, 4.449503, 4.133286], [4.457012, 4.016473, 3.595007], [5.267496, -0.217657, 5.880443], [3.214397, 2.863448, 5.9864], [0.0, -0.0, 0.0], [2.8005, 2.8005, -0.0], [-0.004841, 0.006888, 3.955864], [2.795659, 2.807388, 3.955864], [2.829344, -0.130149, 1.975774], [-0.008621, 2.636404, 1.986773], [2.761973, 0.143924, 5.935955], [-0.001061, 2.978371, 5.924956]]}}], "superlattice": {"thicknesses_A": {"LaAl₀.₇₅In₀.₂₅O₃": 21.1, "Sr₀.₅Ca₀.₅Hf₀.₅Ti₀.₅O₃": 25.7}, "atoms_held": [1, 3, 6, 8, 11, 14, 17, 20, 23, 26, 29, 31, 34, 36, 39, 42, 45, 48, 51, 53, 56, 59, 63, 66, 70, 73, 76, 79, 82, 85, 89, 92, 95, 98, 102, 105, 108, 111, 115, 118], "structure_before_relaxing_A": {"symbols": ["O", "O", "O", "O", "O", "O", "O", "O", "O", "O", "O", "O", "O", "O", "O", "O", "O", "O", "O", "O", "O", "O", "O", "O", "O", "O", "O", "O", "O", "O", "O", "O", "O", "In", "In", "In", "Al", "Al", "Al", "Al", "Al", "Al", "Al", "Al", "La", "La", "La", "La", "La", "La", "La", "La", "La", "La", "La", "O", "O", "O", "O", "O", "O", "O", "O", "O", "O", "O", "O", "O", "O", "O", "O", "O", "O", "O", "O", "O", "O", "O", "O", "O", "O", "O", "O", "O", "O", "O", "O", "O", "O", "O", "O", "O", "O", "O", "Hf", "Hf", "Hf", "Ti", "Ti", "Ti", "Ti", "Ti", "Ti", "Ti", "Hf", "Hf", "Hf", "Sr", "Sr", "Sr", "Ca", "Ca", "Ca", "Sr", "Sr", "Sr", "Sr", "Ca", "Ca", "Ca"], "cell": [[5.601, 0.0, 0.0], [0.0, 5.601, 0.0], [0.028995, -0.105526, 46.782989]], "positions": [[1.25344, 1.645875, 46.544303], [1.246431, 1.696747, 7.423086], [1.268417, 1.642093, 15.084858], [3.865564, 1.159599, 7.894129], [3.88755, 1.104945, 15.555901], [1.786417, 4.281221, 46.550632], [1.779408, 4.332093, 7.429415], [1.801394, 4.277439, 15.091187], [4.398541, 3.794944, 7.900458], [4.420527, 3.74029, 15.56223], [0.365977, 5.594087, 2.051647], [0.387963, 5.539433, 9.713419], [0.409949, 5.484779, 17.375191], [2.464525, 2.844565, 1.951436], [2.486511, 2.789911, 9.613208], [2.508497, 2.735257, 17.27498], [1.433978, 1.36647, 4.05888], [1.455964, 1.311816, 11.720652], [1.47795, 1.257162, 19.382424], [4.225492, 1.396378, 3.583793], [4.247478, 1.341724, 11.245565], [4.269464, 1.28707, 18.907337], [1.397494, 4.149968, 4.077979], [1.41948, 4.095314, 11.739751], [1.441466, 4.04066, 19.401523], [4.189009, 4.179876, 3.602892], [4.210995, 4.125222, 11.264664], [4.232981, 4.070568, 18.926436], [5.257009, 5.553258, 5.610125], [5.278995, 5.498604, 13.271897], [3.158461, 2.70178, 5.710336], [3.180447, 2.647126, 13.372108], [3.202433, 2.592472, 21.03388], [-0.0, 0.0, -0.0], [0.021986, 5.546346, 7.661772], [0.043972, 5.491692, 15.323544], [2.822486, 2.745846, 7.661772], [2.844472, 2.691192, 15.323544], [0.010993, 5.573673, 3.830886], [0.032979, 5.519019, 11.492658], [0.054965, 5.464365, 19.15443], [2.811493, 2.773173, 3.830886], [2.833479, 2.718519, 11.492658], [2.855465, 2.663865, 19.15443], [2.809918, 5.491467, 1.974898], [2.831904, 5.436813, 9.63667], [2.85389, 5.382159, 17.298442], [0.01936, 2.726732, 1.980627], [0.041346, 2.672078, 9.642399], [0.063332, 2.617424, 17.304171], [2.813069, 0.054878, 5.686874], [2.835055, 0.000224, 13.348646], [5.603626, 2.819613, 5.681146], [0.024612, 2.764959, 13.342918], [0.046598, 2.710305, 21.00469], [1.277511, 1.506641, 22.682247], [1.267829, 1.520417, 30.593975], [1.258147, 1.534193, 38.505703], [4.015307, 1.088227, 23.230618], [4.005625, 1.102003, 31.142346], [3.995943, 1.115779, 39.054074], [3.957266, 1.235081, 0.182813], [1.701775, 4.219065, 22.864993], [1.692093, 4.232841, 30.776721], [1.682411, 4.246617, 38.688449], [4.439571, 3.80065, 23.413364], [4.429889, 3.814426, 31.325092], [4.420207, 3.828202, 39.23682], [4.38153, 3.947504, 0.365559], [0.381862, 0.084578, 25.07909], [0.37218, 0.098354, 32.990818], [0.362498, 0.11213, 40.902546], [2.434961, 2.604474, 24.973134], [2.425279, 2.61825, 32.884862], [2.415597, 2.632026, 40.79659], [1.192347, 1.451448, 27.364527], [1.182665, 1.465224, 35.276255], [1.172983, 1.479, 43.187983], [4.091137, 1.018419, 26.826247], [4.081455, 1.032195, 34.737975], [4.071773, 1.045971, 42.649703], [1.616263, 4.302649, 27.181091], [1.606581, 4.316425, 35.092819], [1.596899, 4.330201, 43.004547], [4.515053, 3.869619, 26.642812], [4.505371, 3.883395, 34.55454], [4.495689, 3.897171, 42.466268], [5.335219, 5.222713, 21.01652], [5.325537, 5.236489, 28.928248], [5.315855, 5.250265, 36.839976], [5.306173, 5.264041, 44.751704], [3.272438, 2.716594, 29.034205], [3.262756, 2.73037, 36.945933], [3.253074, 2.744146, 44.857661], [0.058041, 5.454146, 23.047805], [0.048359, 5.467922, 30.959533], [0.038677, 5.481698, 38.871261], [2.858541, 2.653646, 23.047805], [2.848859, 2.667422, 30.959533], [2.839177, 2.681198, 38.871261], [2.8005, 2.8005, -0.0], [0.0532, 5.461034, 27.003669], [0.043518, 5.47481, 34.915397], [0.033836, 5.488586, 42.827125], [2.8537, 2.660534, 27.003669], [2.844018, 2.67431, 34.915397], [2.834336, 2.688086, 42.827125], [2.887385, 5.323997, 25.023579], [2.877703, 5.337773, 32.935307], [2.868021, 5.351549, 40.847035], [0.04942, 2.48955, 25.034578], [0.039738, 2.503326, 32.946306], [0.030056, 2.517102, 40.858034], [2.829696, -0.016706, 21.072032], [2.820014, -0.00293, 28.98376], [2.810332, 0.010846, 36.895488], [2.80065, 0.024622, 44.807216], [0.05698, 2.831517, 28.972761], [0.047298, 2.845293, 36.884489], [0.037616, 2.859069, 44.796217]]}, "structure_after_relaxing_A": {"symbols": ["O", "O", "O", "O", "O", "O", "O", "O", "O", "O", "O", "O", "O", "O", "O", "O", "O", "O", "O", "O", "O", "O", "O", "O", "O", "O", "O", "O", "O", "O", "O", "O", "O", "In", "In", "In", "Al", "Al", "Al", "Al", "Al", "Al", "Al", "Al", "La", "La", "La", "La", "La", "La", "La", "La", "La", "La", "La", "O", "O", "O", "O", "O", "O", "O", "O", "O", "O", "O", "O", "O", "O", "O", "O", "O", "O", "O", "O", "O", "O", "O", "O", "O", "O", "O", "O", "O", "O", "O", "O", "O", "O", "O", "O", "O", "O", "O", "Hf", "Hf", "Hf", "Ti", "Ti", "Ti", "Ti", "Ti", "Ti", "Ti", "Hf", "Hf", "Hf", "Sr", "Sr", "Sr", "Ca", "Ca", "Ca", "Sr", "Sr", "Sr", "Sr", "Ca", "Ca", "Ca"], "cell": [[5.601, 0.0, 0.0], [0.0, 5.601, 0.0], [0.028995, -0.105526, 46.782989]], "positions": [[1.188205, 1.702747, 46.465643], [1.246431, 1.696747, 7.423086], [1.26428, 1.646521, 15.08038], [3.865564, 1.159599, 7.894129], [3.87349, 1.084395, 15.546203], [1.790141, 4.331771, 46.655623], [1.779408, 4.332093, 7.429415], [1.813719, 4.285184, 15.120364], [4.398541, 3.794944, 7.900458], [4.438087, 3.72363, 15.554422], [0.373141, 5.678456, 2.04255], [0.387963, 5.539433, 9.713419], [0.377915, 5.541945, 17.385008], [2.445005, 2.778046, 1.993025], [2.486511, 2.789911, 9.613208], [2.54013, 2.703188, 17.26715], [1.421268, 1.376338, 4.109769], [1.455964, 1.311816, 11.720652], [1.44484, 1.296014, 19.374111], [4.210686, 1.382413, 3.623716], [4.247478, 1.341724, 11.245565], [4.274269, 1.313049, 19.00372], [1.412888, 4.164811, 4.061448], [1.41948, 4.095314, 11.739751], [1.399705, 4.011229, 19.325834], [4.203176, 4.156174, 3.593296], [4.210995, 4.125222, 11.264664], [4.232072, 4.074945, 18.936436], [5.255057, 5.509958, 5.612016], [5.278995, 5.498604, 13.271897], [3.157453, 2.718001, 5.724574], [3.180447, 2.647126, 13.372108], [3.145514, 2.704662, 21.065644], [-0.003104, 0.023046, -0.058978], [0.021986, 5.546346, 7.661772], [0.042643, 5.489198, 15.327637], [2.822486, 2.745846, 7.661772], [2.851464, 2.686471, 15.326327], [0.019893, 5.577867, 3.830657], [0.032979, 5.519019, 11.492658], [0.054629, 5.460598, 19.182675], [2.807056, 2.762131, 3.866066], [2.833479, 2.718519, 11.492658], [2.832378, 2.666509, 19.140445], [2.815453, 5.486774, 2.01198], [2.831904, 5.436813, 9.63667], [2.846482, 5.396378, 17.316888], [0.001256, 2.701212, 1.994049], [0.041346, 2.672078, 9.642399], [0.073205, 2.610597, 17.309185], [2.815958, 0.054251, 5.703826], [2.835055, 0.000224, 13.348646], [5.604342, 2.834867, 5.688866], [0.024612, 2.764959, 13.342918], [0.036752, 2.691563, 20.919073], [1.251955, 1.532605, 22.735936], [1.267829, 1.520417, 30.593975], [1.261489, 1.530676, 38.495861], [4.005177, 1.081565, 23.169375], [4.005625, 1.102003, 31.142346], [4.001248, 1.118251, 39.053977], [3.871896, 1.223921, 0.296513], [1.719012, 4.23838, 22.861682], [1.692093, 4.232841, 30.776721], [1.68121, 4.241072, 38.674198], [4.476747, 3.764151, 23.318653], [4.429889, 3.814426, 31.325092], [4.417812, 3.827998, 39.228331], [4.356759, 3.925551, 0.379374], [0.364136, 0.083067, 25.068392], [0.37218, 0.098354, 32.990818], [0.380992, 0.104566, 40.886288], [2.466046, 2.614139, 24.954886], [2.425279, 2.61825, 32.884862], [2.408226, 2.634489, 40.786402], [1.187113, 1.459957, 27.342118], [1.182665, 1.465224, 35.276255], [1.186744, 1.476959, 43.177583], [4.083378, 1.007293, 26.825246], [4.081455, 1.032195, 34.737975], [4.085169, 1.050612, 42.609019], [1.624957, 4.310637, 27.16274], [1.606581, 4.316425, 35.092819], [1.620549, 4.327614, 43.007883], [4.527484, 3.862818, 26.63196], [4.505371, 3.883395, 34.55454], [4.50891, 3.880048, 42.442802], [5.404964, 5.375485, 21.012136], [5.331407, 5.236578, 28.922454], [5.315855, 5.250265, 36.839976], [5.280674, 5.244842, 44.675046], [3.270134, 2.71785, 29.026914], [3.262756, 2.73037, 36.945933], [3.272502, 2.695951, 44.856142], [0.062676, 5.433426, 23.040581], [0.048359, 5.467922, 30.959533], [0.040582, 5.476896, 38.869924], [2.852662, 2.633778, 22.99276], [2.848859, 2.667422, 30.959533], [2.836551, 2.678345, 38.86403], [2.788283, 2.821251, -0.028877], [0.051066, 5.460118, 27.000739], [0.043518, 5.47481, 34.915397], [0.035976, 5.491842, 42.819532], [2.859815, 2.662647, 26.987945], [2.844018, 2.67431, 34.915397], [2.840512, 2.687746, 42.803774], [2.8865, 5.32616, 25.002529], [2.877703, 5.337773, 32.935307], [2.870187, 5.344292, 40.836904], [0.075194, 2.485424, 25.025155], [0.039738, 2.503326, 32.946306], [0.024004, 2.503735, 40.83678], [2.848539, -0.105456, 20.956494], [2.818678, -0.001239, 28.978678], [2.810332, 0.010846, 36.895488], [2.804903, 0.043148, 44.806139], [0.058258, 2.828615, 28.968779], [0.047298, 2.845293, 36.884489], [0.036386, 2.889596, 44.722897]]}}, "run_times": ["r²SCAN relaxation of a strained layer in the DFT code, 4 runs (20 atoms): 61 to 147 s each on 16 vCPUs (Intel Xeon).", "r²SCAN bands and permittivity of a strained layer in the DFT code, 2 runs (20 atoms): 143 to 145 s each on 16 vCPUs (AMD EPYC).", "r²SCAN, HSE06, dielectric-dependent hybrid and spin–orbit levels of a strained layer in the DFT code, 2 runs (20 atoms): 168 to 251 s each on 16 vCPUs (AMD EPYC, Intel Xeon).", "r²SCAN relaxation of the superlattice (120 atoms): 640 s on 16 vCPUs (Intel Xeon)."]}